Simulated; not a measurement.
{"formula": "Ag5Zn", "space_group": "Cm", "property": "relaxed structure and formation energy", "method": {"name": "r²SCAN", "program": "dft", "known_error": "On alloys and other crystals with few anions or none in our tests, it missed measured formation enthalpies by 0.05 eV per atom and volumes by 1.5% on average. Its competing phases and elements may have used any of our builds. Put on one zero, their energies agreed within 0.13 meV per atom in nine of ten, but about one magnetic run in fifty ended in another state."}, "notes": ["A learned potential took the relaxation's first steps, and DFT finished it. No distortion of lower symmetry was looked for, except any that an order of spins or orbitals brings, so the crystal may be unstable against one.", "The hull is built from a list of measured and predicted phases of these elements, in the same method. Most of those were relaxed by a learned potential and then loosely by DFT, which in a few left the potential's cell as it was.", "In our tests the cohesive energies of 22 transition metals missed by 0.4 eV per atom on average, and a compound carries its elements' errors in proportion.", "The states at the Fermi level are averaged over about 0.1 eV.", "A label such as Ag1 counts that element's sites, in the structure's order.", "The formation energy is relative to fcc Ag and hcp Zn."], "caution": "Some of these results are doubtful; see the notes after them.", "values": {"formation_energy_eV_per_atom": -0.006, "energy_above_hull_meV_per_atom": 13, "cohesive_energy_eV_per_atom": 2.64, "band_gap_eV": 0.0, "states_at_fermi_level_per_eV_per_atom": 0.26, "unenhanced_sommerfeld_coefficient_mJ_per_K2_per_mol_of_atoms": 0.61, "density_g_per_cm3": 9.99, "volume_Å3_per_atom": 16.75, "magnetic_order": "none", "dimensions_of_bonding": 3, "is_polar": true, "nearest_neighbours_Å": {"Ag–Zn": 2.78, "Ag–Ag": 2.83}, "neighbours": {"Ag1": "3 Zn (2 at 2.80 and 1 at 2.97 Å) and 9 Ag at 2.83 to 2.92 Å [anticuboctahedron]", "Ag2": "2 Zn at 2.83 Å and 10 Ag at 2.84 to 2.92 Å [anticuboctahedron]", "Ag3": "2 Zn at 2.79 Å and 10 Ag at 2.85 to 3.05 Å [anticuboctahedron]", "Ag4": "2 Zn at 2.78 Å and 10 Ag at 2.86 to 3.05 Å [anticuboctahedron]", "Ag5": "11 Ag at 2.83 to 2.93 Å and 1 Zn at 2.92 Å [anticuboctahedron]", "Zn": "10 Ag at 2.78 to 2.97 Å and 2 Zn at 2.92 Å [anticuboctahedron]"}, "lowest_mixture_of_other_formulas": [{"formula": "Ag2Zn", "space_group": "P-62m", "share_of_atoms": 0.5, "formation_energy_eV_per_atom": -0.038, "structure_is_from": "Alexandria"}, {"formula": "Ag", "share_of_atoms": 0.5}], "energy_above_that_mixture_meV_per_atom": 13}, "structure": {"cell": {"a": 10.582, "b": 2.92, "c": 6.789, "beta": 106.67}, "sites": [["Ag", "2a", 0, 0, 0], ["Ag", "2a", 0.0418, 0, 0.6056], ["Ag", "2a", 0.3216, 0, 0.6774], ["Ag", "2a", 0.3726, 0, 0.2574], ["Ag", "2a", 0.6601, 0, 0.3361], ["Zn", "2a", 0.7103, 0, 0.935]], "relaxed_in": "r²SCAN", "before_relaxation": {"source": "a calculated one from the Alexandria database", "space_group": "Cm", "cell": {"a": 10.84, "b": 2.912, "c": 6.811, "beta": 104.61}, "sites": [["Ag", "2a", 0, 0, 0], ["Ag", "2a", 0.0509, 0, 0.6145], ["Ag", "2a", 0.3253, 0, 0.6758], ["Ag", "2a", 0.3815, 0, 0.2717], ["Ag", "2a", 0.6624, 0, 0.3325], ["Zn", "2a", 0.7183, 0, 0.9464]]}}, "notes_on_the_results": {"notes": ["Another structure of this formula, one built by analogy with a form of MgAg₅, in space group P-62m, lies 1 meV per atom above the crystal, which counts as a tie, and has nearly the same volume.", "No lower state came from starting with parallel spins."]}, "run_times": {"relaxation_and_ground_state": ["The learned potential PET-MAD, first guess at the structure, which DFT may not use (6 atoms): 14 s on 4 vCPUs (AMD EPYC).", "r²SCAN single point, 5 runs (6 atoms): from 18 s (108 k-points, spin-polarised) to 51 s (972 k-points) on 4 vCPUs (Intel Xeon), summing to 2.7 min.", "r²SCAN relaxation, 2 runs (6 atoms): 17 s (450 k-points, 7 steps) and 29 s (972 k-points, 6 steps) on 16 vCPUs (Intel Xeon).", "r²SCAN single point with band energies (6 atoms, 480 k-points, bands at 614 k-points): 28 s on 16 vCPUs (Intel Xeon).", "Together these used 31 vCPU-minutes."]}}